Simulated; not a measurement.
{"formula": "Sr2PtIrO6", "space_group": "C2/m", "property": "surface energy and band edges", "of": {"face": "(1 1 0)", "terminations": ["O, with Sr at 0.26 Å beneath it as cut", "Pt, with O at 0.82 Å beneath it as cut"]}, "method": {"name": "r²SCAN on a slab, with HSE06 for the band edges that are marked so", "program": "dft", "known_error": "Magnets with a gap are untested, and on ten faces of other crystals ionisation energies were on average 0.8 eV too low in r²SCAN and 0.4 eV off in HSE06, and up to 1.7 and 1.1 too low."}, "notes": ["The slab was started in the crystal's magnetic order, and no other was tried at the face.", "The band edges given are the crystal's own.", "The surface stress is rough: in our test on one face of a metal, it went from 0.8 to 1.9 N/m with the mesh and the thickness.", "The moments are sizes, for each element's outermost atoms, however deep those lie. Each is within a sphere whose radius is about 0.4 of its atom's shortest bond, so a change in that bond at the face changes the value by that alone.", "The cut breaks 14.0 Sr–O (2.55 to 2.80 Å) and 7.0 Pt–O (1.99 Å) bonds per nm², for the two new faces together.", "The slab's two sides differ, so its energy and stress are their means, and any pair of numbers is in the order of the terminations.", "The slab's atoms weren't shaken in DFT, so any distortion that orders the orbitals at the face may have been missed. In our tests with a U on six faces whose ions have a choice of orbitals, shaking lowered two surface energies, by 12 and 23%.", "The slab is bare and stoichiometric. A learned potential (PET-OMat) chose its cut and starting positions, from which r²SCAN relaxed it, with its middle held. A reconstruction may have been missed.", "The remaining notes are on the crystal's structure and ground state.", "The ground state's two gaps alone don't show whether spin–orbit coupling has inverted the bands.", "With spin–orbit coupling a gap in r²SCAN is usually too narrow, unless the bands are inverted, so it needn't be nearer the real one than the gap without.", "The magnetic orders were compared without spin–orbit coupling, which is strong on Ir, and can change which is lowest.", "r²SCAN can choose the wrong magnetic order, or give one to a crystal that really has none."], "caution": "Some of these results are doubtful; see the notes after them.", "values": {"mean_surface_energy_J_per_m2": 1.39, "ionisation_energy_eV": [4.35, 4.72], "electron_affinity_eV": [4.03, 4.41], "ionisation_energy_hse06_eV": [5.69, 5.13], "electron_affinity_hse06_eV": [4.53, 3.97], "work_function_eV": [4.32, 4.69], "mean_tensile_surface_stress_averaged_over_directions_N_per_m": -0.3, "outer_atoms_move_out_from_slab_middle_A": [{"O": -0.14}, {"Pt": -0.61}], "moment_within_spheres_of_topmost_atoms_μB": [{"O": 0.32, "Ir": 0.78}, {"O": 0.22, "Ir": 0.81}], "their_moment_within_spheres_in_the_crystal_μB": [{"O": 0.09, "Ir": 0.97}, {"O": 0.09, "Ir": 0.97}]}, "structure": {"cell": {"a": 10.709, "b": 5.384, "c": 4.956, "beta": 108.01}, "sites": [["Sr", "4i", 0.2282, 0, 0.713], ["Pt", "2a", 0, 0, 0], ["Ir", "2d", 0, 0.5, 0.5], ["O", "4i", 0.3302, 0, 0.2305], ["O", "8j", 0.0747, 0.2473, 0.3046]], "relaxed_in": "r²SCAN", "starting_structure": "a calculated one from the Alexandria database", "slab": {"atoms": 100, "thickness_A": 23.8, "surface_cell": {"a": 6.64, "b": 8.77, "gamma": 78.8}}}, "ground_state": {"method": "r²SCAN", "program": "dft", "energy_above_hull_meV_per_atom": 35, "magnetic_order": "antiferromagnetic"}, "notes_on_the_results": {"notes": ["The slab has next to no gap. That may be because its faces have states of their own or charge passes between them, but also because its d or f electrons have filled other orbitals than in the crystal, so all its values are doubtful.", "HSE06 was run on a mesh that is coarse for a slab with no gap, so its band edges are less sure.", "HSE06 changes the step in potential across the face by 0.6 eV, far more than usual, so its band edges are less sure.", "The values leave out spin–orbit coupling, which takes the crystal's gap from 0.31 to 0.16 eV, and can move both band edges. If it inverts the bands, the real face may have states that cross the gap.", "Another cut of this face gives 1.32 J/m².", "The remaining notes are on the crystal's structure and ground state.", "Without a U, the gap in r²SCAN of a compound with moments on an open d shell can be several times too narrow."]}, "run_times": {"this_property": ["The learned potential PET-OMat, first guess at the structure, which DFT may not use (20 atoms): 12 s on 4 vCPUs (AMD EPYC).", "The learned potential PET-OMat, screening and relaxations of candidate slabs, 4 runs: from 99 s (at most 96 atoms, 1 face) to 11 min (at most 200 atoms, 2 faces) on 16 vCPUs, summing to 22 min.", "r²SCAN relaxation in a fixed cell, 10 runs (spin-polarised, cell with vacuum): from 42 s (40 atoms, 15 k-points, 5 steps) to 13 min (100 atoms, 12 k-points, 10 steps) on 16 vCPUs, summing to 41 min.", "r²SCAN single point, 19 runs (spin-polarised): from 19 s (20 atoms, 126 k-points) to 6.4 min (100 atoms, 20 k-points, cell with vacuum) on 16 vCPUs, summing to 37 min.", "r²SCAN single point with band energies, 6 runs (spin-polarised): from 10 s (20 atoms, 81 k-points, bands at 1 k-point) to 19 min (100 atoms, 20 k-points, bands at 20 k-points, cell with vacuum) on 16 vCPUs, summing to 49 min.", "r²SCAN single point with band energies (20 atoms, 30 k-points, bands at 1 k-point, spin-polarised): 31 s on 4 vCPUs (Intel Xeon).", "HSE06 single point with band energies (20 atoms, 30 k-points, bands at 5 k-points, spin-polarised): 39 s on 16 vCPUs (AMD EPYC).", "HSE06 single point, 5 runs (6 k-points, spin-polarised, cell with vacuum): from 5.2 min (40 atoms) to 13 min (60 atoms) on 16 vCPUs, summing to 46 min.", "Together these used 52 vCPU-hours.", "These runs were for 5 cuts of its faces together."]}}